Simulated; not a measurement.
{"formula": "Ni6SiB2", "space_group": "Immm", "property": "relaxed structure and formation energy", "method": {"name": "r²SCAN", "program": "dft", "known_error": "On alloys and other crystals with few anions or none in our tests, it missed measured formation enthalpies by 0.05 eV per atom and volumes by 1.5% on average. Its competing phases and elements may have used any of our builds. Put on one zero, their energies agreed within 0.13 meV per atom in nine of ten, but about one magnetic run in fifty ended in another state."}, "notes": ["A learned potential took the relaxation's first steps, and DFT finished it. No distortion of lower symmetry was looked for, except any that an order of spins or orbitals brings, so the crystal may be unstable against one.", "The hull is built from a list of measured and predicted phases of these elements, in the same method. Most of those were relaxed by a learned potential and then loosely by DFT, which in a few left the potential's cell as it was.", "In our tests the cohesive energies of 22 transition metals missed by 0.4 eV per atom on average, and a compound carries its elements' errors in proportion.", "The states at the Fermi level are averaged over about 0.1 eV.", "A label such as Ni1 counts that element's sites, in the structure's order.", "The formation energy is relative to ferromagnetic fcc Ni, diamond Si and α-rhombohedral B.", "Our list of phases has no other structure of this formula, so none was compared."], "structure": {"cell": {"a": 6.625, "b": 6.731, "c": 7.551}, "sites": [["Ni", "8l", 0, 0.1956, 0.2418], ["Ni", "8m", 0.3112, 0, 0.3289], ["Ni", "8n", 0.2941, 0.1888, 0], ["Si", "2a", 0, 0, 0], ["Si", "2c", 0.5, 0.5, 0], ["B", "4g", 0, 0.3434, 0], ["B", "4j", 0.5, 0, 0.1209]], "relaxed_in": "r²SCAN", "before_relaxation": {"source": "a calculated one from the Alexandria database", "space_group": "Immm", "cell": {"a": 6.707, "b": 6.802, "c": 7.614}, "sites": [["Ni", "8l", 0, 0.1951, 0.2417], ["Ni", "8m", 0.3116, 0, 0.3284], ["Ni", "8n", 0.2931, 0.1887, 0], ["Si", "2a", 0, 0, 0], ["Si", "2c", 0.5, 0.5, 0], ["B", "4g", 0, 0.3448, 0], ["B", "4j", 0.5, 0, 0.1193]]}}, "values": {"formation_energy_eV_per_atom": -0.352, "energy_above_hull_meV_per_atom": 25, "cohesive_energy_eV_per_atom": 5.35, "band_gap_eV": 0.0, "states_at_fermi_level_per_eV_per_atom": 0.54, "unenhanced_sommerfeld_coefficient_mJ_per_K2_per_mol_of_atoms": 1.27, "density_g_per_cm3": 7.93, "volume_Å3_per_atom": 9.35, "magnetic_order": "none", "dimensions_of_bonding": 3, "is_polar": false, "nearest_neighbours_Å": {"B–B": 1.83, "Ni–B": 2.01, "Ni–Si": 2.25}, "neighbours": {"Ni1": "2 B at 2.08 and 2.30 Å, 2 Si at 2.25 and 2.35 Å and 9 Ni at 2.46 to 2.67 Å", "Ni2": "3 B (1 at 2.01 and 2 at 2.08 Å), 1 Si at 2.43 Å and 8 Ni at 2.46 to 2.58 Å", "Ni3": "3 B (2 at 2.08 and 1 at 2.21 Å), 2 Si at 2.33 and 2.50 Å and 10 Ni at 2.50 to 2.79 Å", "Si1": "8 Ni (4 at 2.25 and 4 at 2.33 Å) and 2 B at 2.31 Å", "Si2": "12 Ni (4 at 2.35, 4 at 2.43 and 4 at 2.50 Å) [icosahedron]", "B1": "8 Ni (6 at 2.08 and 2 at 2.21 Å), 1 B at 2.11 Å and 1 Si at 2.31 Å", "B2": "1 B at 1.83 Å and 8 Ni (2 at 2.01, 4 at 2.08 and 2 at 2.30 Å)"}, "shortest_distances_of_other_pairs_Å": {"Si–Si": 3.78}, "lowest_mixture_of_other_formulas": [{"formula": "Ni2B", "space_group": "I4/mcm", "share_of_atoms": 0.5, "formation_energy_eV_per_atom": -0.288, "structure_is_from": "the Materials Project"}, {"formula": "Ni6Si2B", "space_group": "P-62m", "share_of_atoms": 0.5, "formation_energy_eV_per_atom": -0.465, "structure_is_from": "the Materials Project"}], "energy_above_that_mixture_meV_per_atom": 25}, "notes_on_the_results": {"notes": ["The relaxed crystal is itself among the listed phases, one from Alexandria.", "No lower state came from starting with parallel or opposed spins."]}, "run_times": {"relaxation_and_ground_state": ["The learned potential PET-OMat, first guess at the structure, which DFT may not use (18 atoms): 9 s on 4 vCPUs (AMD EPYC).", "r²SCAN single point, 2 runs (18 atoms): 12 s (192 k-points, light settings) and 23 s (4×4×4 k-mesh, spin-polarised) on 4 vCPUs (AMD EPYC).", "r²SCAN single point, 10 runs: from 9 s (18 atoms, 192 k-points, spin-polarised, light settings) to 29 s (36 atoms, 96 k-points, spin-polarised, light settings) on 16 vCPUs (AMD EPYC), summing to 2.6 min.", "r²SCAN relaxation (18 atoms, 6×6×6 k-mesh, 5 steps): 17 s on 16 vCPUs (AMD EPYC).", "r²SCAN single point with band energies (18 atoms, 288 k-points, bands at 244 k-points): 19 s on 16 vCPUs (AMD EPYC).", "Together these used 54 vCPU-minutes."]}}